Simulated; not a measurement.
{"formula": "Mg8NiPt2", "space_group": "C2/m", "property": "plasma frequency and Fermi velocity", "method": {"name": "r²SCAN", "program": "The DFT code and BoltzTraP2 26.3.1", "known_error": "In our tests on 28 metals, its plasma frequencies missed the measured ones by 13% in the median and were mostly too high, most of all in the magnets Fe and FeSn, at 1.7 and 2.6 times the measured."}, "notes": ["BoltzTraP2 interpolated the bands from 6344 irreducible k-points. The sums over the Fermi surface are at 300 K, without spin–orbit coupling. The plasma frequency is Drude's, unscreened. All electrons are taken to have one mean free path λ, which isn't calculated. Correlations that make electrons heavier are left out."], "structure": {"cell": {"a": 15.135, "b": 4.471, "c": 6.298, "beta": 110.92}, "sites": [["Mg", "4i", 0.1033, 0, 0.4381], ["Mg", "4i", 0.1622, 0, 0.9374], ["Mg", "4i", 0.3071, 0, 0.7262], ["Mg", "4i", 0.4779, 0, 0.2216], ["Ni", "2a", 0, 0, 0], ["Pt", "4i", 0.318, 0, 0.3138]], "relaxed_in": "r²SCAN", "starting_structure": "a calculated one from the Alexandria database"}, "values": {"plasma_frequency_eV": 5.56, "rms_fermi_velocity_1e5_m_per_s": 7.73, "resistivity_times_mean_free_path_1e-16_ohm_m2": 13.1, "lowest_plasma_frequency_eV": 4.84, "highest_plasma_frequency_eV": 6.0, "resistivity_times_mean_free_path_along_best_axis_1e-16_ohm_m2": 11.3, "resistivity_times_mean_free_path_along_worst_axis_1e-16_ohm_m2": 17.1}, "ground_state": {"method": "r²SCAN", "program": "dft", "energy_above_hull_meV_per_atom": 59, "magnetic_order": "none"}, "notes_on_the_results": {"notes": ["The plasma frequency is 6.00 eV along b, 5.76 at 9° from c and 4.84 at 9° from the normal to the bc plane, with a root mean square of 5.56. On their own k-mesh, these sums have 0.36 states per eV and atom at the Fermi level.", "The resistivity times λ is 11.3 × 10⁻¹⁶ Ω m² along b, 12.2 at 7° from c and 17.1 at 7° from the normal to the bc plane, with a harmonic mean of 13.1."]}, "run_times": {"this_property": ["r²SCAN single point with band energies, 13 runs (11 atoms, 243 k-points): from 10 s (bands at 304 k-points) to 48 s (bands at 1,586 k-points) on 16 vCPUs (AMD EPYC), summing to 4.9 min.", "BoltzTraP2, band interpolation and Boltzmann transport, 4 runs (11 atoms, 6 bands): from 8 s (112 irreducible k-points) to 37 s (2,118 irreducible k-points) on 4 vCPUs (AMD EPYC), summing to 70 s.", "BoltzTraP2, band interpolation and Boltzmann transport (11 atoms, 6 bands, 6,344 irreducible k-points): 95 s on 32 vCPUs (Intel Xeon).", "Together these used 2.2 vCPU-hours."]}}